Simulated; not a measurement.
{"formula": "La4Sb3N2", "space_group": "C2/m", "property": "plasma frequency and Fermi velocity", "method": {"name": "r²SCAN+rVV10", "program": "The DFT code and BoltzTraP2 26.3.1", "known_error": "In our tests on 28 metals, its plasma frequencies missed the measured ones by 13% in the median and were mostly too high, most of all in the magnets Fe and FeSn, at 1.7 and 2.6 times the measured."}, "notes": ["BoltzTraP2 interpolated the bands from 221 irreducible k-points. The sums over the Fermi surface are at 300 K, without spin–orbit coupling. The plasma frequency is Drude's, unscreened. All electrons are taken to have one mean free path λ, which isn't calculated. Correlations that make electrons heavier are left out."], "values": {"plasma_frequency_eV": 1.85, "rms_fermi_velocity_1e5_m_per_s": 2.65, "resistivity_times_mean_free_path_1e-16_ohm_m2": 44.4, "lowest_plasma_frequency_eV": 1.13, "highest_plasma_frequency_eV": 2.6, "resistivity_times_mean_free_path_along_best_axis_1e-16_ohm_m2": 27.8, "resistivity_times_mean_free_path_along_worst_axis_1e-16_ohm_m2": 74.5}, "structure": {"cell": {"a": 14.603, "b": 4.323, "c": 10.299, "beta": 125.38}, "sites": [["La", "4i", 0.1221, 0, 0.3941], ["La", "4i", 0.305, 0, 0.8471], ["Sb", "2a", 0, 0, 0], ["Sb", "4i", 0.4136, 0, 0.3384], ["N", "4i", 0.3039, 0, 0.638]], "relaxed_in": "r²SCAN+rVV10", "starting_structure": "a calculated one from the Alexandria database"}, "ground_state": {"method": "r²SCAN+rVV10", "program": "dft", "energy_above_hull_meV_per_atom": 88, "magnetic_order": "none"}, "notes_on_the_results": {"notes": ["The plasma frequency is 2.60 eV along b, 1.49 at 12° from the normal to the bc plane and 1.13 at 12° from c, with a root mean square of 1.85. On their own k-mesh, these sums have 0.55 states per eV and atom at the Fermi level.", "The resistivity times λ is 27.8 × 10⁻¹⁶ Ω m² along b, 54.7 at 17° from the normal to the bc plane and 74.5 at 17° from c, with a harmonic mean of 44.4."]}, "run_times": {"this_property": ["r²SCAN+rVV10 single point with band energies, 3 runs (9 atoms, 200 k-points): from 13 s (bands at 221 k-points) to 48 s (bands at 320 k-points) on 16 vCPUs, summing to 75 s.", "BoltzTraP2, band interpolation and Boltzmann transport, 2 runs (9 atoms, 5 bands): 3 s (88 irreducible k-points) and 4 s (221 irreducible k-points) on 4 vCPUs (AMD EPYC).", "Together these used 20 vCPU-minutes."]}}